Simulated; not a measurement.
{"formula": "SnTe", "space_group": "Pnma", "property": "point defect", "of": {"defect": "interstitial Te"}, "method": {"name": "r²SCAN+rVV10 supercell at one k-point, searched from several starting structures in PBEsol, corrected for its size, and set against HSE06's band edges", "program": "VASP 6.6.1, with our DFT code for the band edges and the permittivity, and pydefect 0.10.1 for the correction", "known_error": "This sort of defect wasn't checked systematically, but donors' levels deeper than 0.1 eV were 0.4 eV from measured ones on average, and anion vacancies' 0.6 eV; formation energies were 0.5 eV off for Schottky and Frenkel pairs, nearly all in halides, and a like calculation of neutral oxygen vacancies was 0.8 eV off."}, "notes": ["Charges from +2 to −2 were calculated, in a supercell of 48 atoms whose images lie 9.5 Å apart. There, at one mean-value k-point, away from Γ, VASP relaxed 20 defect structures with PBEsol, and then, with r²SCAN+rVV10, the best at each charge that the defect held. A relaxation stops, often at its first step in the second functional, once it is predicted to gain under 4 meV more in the first or 8 meV in the second, and that gain is counted. One that runs out of steps may have up to 50 meV left. The size correction (after Kumagai and Oba) uses a static permittivity of 26 to 54 by axis.", "Only the nearest neighbours are listed, so longer bonds may be left out."], "caution": "Some of these results are doubtful; see the notes after them.", "structure": {"cell": {"a": 12.256, "b": 4.429, "c": 4.748}, "sites": [["Sn", "4c", 0.12, 0.25, 0.0922], ["Te", "4c", 0.358, 0.25, 0.0112]], "relaxed_in": "r²SCAN+rVV10", "starting_structure": "a calculated one from the Open Quantum Materials Database"}, "values": {"stable_charges": null, "transition_levels": null, "formation_energy_with_fermi_level_at_valence_band_top_eV": null, "formation_energy_with_fermi_level_in_mid_gap_eV": null}, "ground_state": {"method": "r²SCAN+rVV10", "program": "our DFT code", "energy_above_hull_meV_per_atom": 13, "magnetic_order": "none"}, "notes_on_the_results": {"notes": ["The band edges are HSE06's, by our DFT code, 0.5 eV apart. Aligned by the mean electrostatic potential, HSE06's valence-band top lies 0.11 eV below r²SCAN+rVV10's, and its conduction-band bottom 0.08 eV above r²SCAN+rVV10's, whose gap is 0.27 eV with the supercell's settings. These values leave out spin–orbit coupling, which narrows the ground state's gap by 0.08 eV. Unless it is said below, a deep level stays put while those edges move, so its depth changes by that edge's shift.", "The defect's levels aren't settled, since at a charge of −2 the whole cell rearranged. Started from the same rearrangement, the perfect supercell gains nothing that matters in PBEsol, so the rearrangement is the defect's own, and reaches too far for this cell.", "The study goes on without counting those runs of the defect, so none of the numbers below is settled. The states that are counted give no level in the gap.", "At a charge of 0, it has 2 Te at 2.78 to 3.17 Å and 3 Sn at 3.05 to 3.10 Å, and one Te atom has moved 1.4 Å away from it.", "Formation energy, not settled: 1.88 eV with the Fermi level in mid-gap (1.88 eV at the valence-band top and 1.88 eV at the conduction-band bottom), under the conditions of growth that favour the defect most, with a chemical potential, counted from the element at 0 K, of −0.18 eV for Te, in equilibrium with solid Sn₄Te₅ (structure by analogy). Under the conditions that favour it least, it costs 0.37 eV more.", "At a charge of +2, 0 and −2 at least one starting structure didn't settle, or rearranged the whole cell, and is left out.", "These further numbers aren't settled. Another state at a charge of −2 isn't counted, since the whole cell rearranged. If it is counted, then by r²SCAN+rVV10's own states, at +2, +1, 0, −1 and −2, the uncounted state at a charge of −2 misses being stable by 0.57 eV.", "The remaining notes are on the crystal's structure and ground state.", "The crystal lies 13 meV per atom above another structure of this formula, a measured one (COD 4031692) in space group Fm-3m.", "In r²SCAN+rVV10, a gap as narrow as this crystal's is often half the real one, or less."]}, "run_times": {"this_property": ["Our DFT code, r²SCAN single point, 2 runs (8 atoms): 8 s (40 k-points) and 15 s (168 k-points) on 4 vCPUs (AMD EPYC).", "Our DFT code, r²SCAN single point with band energies (8 atoms, 100 k-points, bands at 121 k-points): 8 s on 16 vCPUs (AMD EPYC).", "Our DFT code, r²SCAN single point with band energies, 4 runs (8 atoms): from 10 s (72 k-points, bands at 4 k-points) to 14 s (100 k-points, bands at 10 k-points) on 4 vCPUs, summing to 48 s.", "Our DFT code, HSE06 single point with band energies (8 atoms, 72 k-points, bands at 8 k-points): 3.0 min on 16 vCPUs (AMD EPYC).", "Our DFT code, r²SCAN DFPT Γ-point phonons, permittivity and Born charges with their ground state (8 atoms, 168 k-points, further k-points of its own for the field's response): 1.7 min on 16 vCPUs (AMD EPYC).", "pydefect, finite-size charge corrections, 20 runs: 2 to 5 s each on 4 vCPUs (Intel Xeon), summing to 55 s.", "Its runs, timed or not, include those on the perfect crystal, and any on an element, but not those behind its hull of competing phases."]}}